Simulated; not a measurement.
{"what": "the Ge 2p and Si 2p XPS lines at a defect", "defect": "a vacancy of Si", "place": "4.8 Å into the Si₀.₇₅Ge₀.₂₅ from interface 2, strained Si₀.₇₅Ge₀.₂₅(001) under SiO₂", "stack": "SiO₂ on strained Si₀.₇₅Ge₀.₂₅(001)", "series": ["XPS lines: the Si vacancy in a stack of SiO₂ on strained Si₀.₇₅Ge₀.₂₅(001), by its depth at interface 2, strained Si₀.₇₅Ge₀.₂₅(001) under SiO₂"], "model": "The clean cell has 208 atoms and is 10.9 × 10.9 Å in the plane. It repeats 18 Å of Si₀.₇₅Ge₀.₂₅ and 12 Å of amorphous SiO₂, with no vacuum. In the plane the Si₀.₇₅Ge₀.₂₅ has r²SCAN's lattice constant of Si (a = 5.444 Å). The alloy is ordered, but its atoms that bond to the film's anions are all Si, and so are those that bear H. Its band edges are those of a 16-atom cell of another order, which in r²SCAN lay within 0.06 eV (about 10% of the gap) of the mean of six random 64-atom ones. The film is one small, fully bonded network of about 2.2 g/cm³, which stands in for the glass. The channel's atoms with one, two and three bonds to O number 2, 5 and 2 at interface 1, and 2, 5 and 0 at interface 2. The cell has the bonds of a model of SiO₂ on Si(001). That is one of 48 networks that were annealed by switching bonds under a model of springs, with six H atoms on chosen sorts of site. The learned potential PET-MAD relaxed the lowest, and r²SCAN chose among eight for a low energy, a clean gap, a small field in the channel and a usual density. The cell was aged until 47 anneals and pushes with PET-MAD proposed nothing that r²SCAN put 0.01 eV lower. r²SCAN then relaxed its atoms and its period. A real interface has many local structures, and this is only one. The disorder of so small a cell leaves a built-in field of about 0.5 V/nm in the film, in HSE06, which shifts its levels with depth. The alloy's order has two planes of pure Si and two of half Ge in turn, which a trend with depth will follow. The three planes beside interface 2 have no Ge.", "method": "XPS binding energies by ΔSCF in VASP 6.6.1, with plane waves to 420 eV and PAW potentials, in the screened hybrid HSE06, the meta-GGA r²SCAN and the GGA PBEsol, each self-consistent. A binding energy is the total energy with one core electron taken from one atom, less the ground state's, with the atoms held. The valence electrons relax about the hole. The hole is spherical and has no spin, and the other core electrons are frozen, so there are no multiplets, spin–orbit splittings, satellites or widths. The structures were relaxed beforehand in our DFT code's HSE06. The runs have the one k-point (¼, ¼, ¼). The electron leaves the cell, and the hole's periodic images are removed by this study's own solution of Komsa and Pasquarello's model, with the layers' calculated optical permittivities. That leaves a lone hole at its nearest interface, with the thick layer on each side going on for ever, and with any layer of under 8.5 Å between them as it is. No layer has free carriers. The defect has the lowest form that a search found near its site, from starts that were built by rule or proposed by learned potentials. It's named as it was built, and its bonds show what it became. Only a few of the added and near atoms have a hole. Most near ones were picked for a bond to an added atom or for the largest change of their potential in our DFT code, so they aren't typical. Each charge has the spin that a search for lower electronic states found in our DFT code, and keeps it with the hole. Of the charges that stayed at the defect, those given are up to three that HSE06 has lowest as the Fermi level crosses the gap of Si₀.₇₅Ge₀.₂₅, with the one at its top, and the neutral one of a bare O vacancy. None under −4 was tried, and those over +4 only for some impurities and added protons. The defect's own images are removed by that model too, with static permittivities, and its cell is lined up with the clean stack at the far atoms. The PAW files are Ge_d_GW, H, O and Si_GW. VASP's warning from BRMIX comes once, as a charged cell's run starts from neutral atoms' densities, and is harmless there. Where mixing didn't settle, a run went on by direct minimisation, and any error from FEXCP is that first try's.", "known_errors": "Against measurements, this study's HSE06 values (r²SCAN's at metals) were off on average by 0.32 eV (28.4%) in 55 shifts of atoms at interfaces or defects (with the right sign in 50 of the 51 of 0.3 eV or more), 0.33 eV (12.1%) in 16 shifts between layers (with the right sign in 16 of the 16 of 0.3 eV or more) and 0.42 eV (42% of a typical shift of 1 eV) in 38 lines counted from another element's or from a metal's Fermi level. Our marks are 25% with nine right signs in ten for each of the first two groups, and 0.5 eV for the third. By those, the first misses. Without GeO₂'s values, whose miss led us to change Ge's PAW file, the first group was 0.29 eV (26.6%) off, and the first misses. 49 more measured values have no calculated one. A measured peak's assignment to a bonding is itself often inferred, and some were measured on another shell, as Ga's and Ge's 3d. Of the shifts in the first two groups, Ge's 5 were 0.70 eV (39%) off, too small; Si's 36 were 0.20 eV (10.8%) off. As a test of the frozen core, HSE06's shifts between gas molecules were set against all-electron ΔSCF in PySCF: Ge 2p was, on average over 4 shifts, 0.04 eV (1%) too large; Si 2p was, on average over 5 shifts, 0.26 eV (12%) too large. In r²SCAN, a cell of twice the area moved six shifts in three clean stacks by up to 0.04 eV (4% of a shift of 1 eV), and a 4 × 4 mesh of k-points by up to 0.01. A shift between two layers includes this model's interface dipole. Its error can only be judged from the band offsets, which have the functional's own error too. Over this study's defects the size checks average 0.02, 0.03 and 0.07 eV at charges 0, ±1 and ±2 (about 9, 3 and 6% of the initial-state changes), though far-reaching forms have none. At ±3 and ±4, where few have one, the correction for the defect's images averages 0.4 eV (25%). No higher charge has one, so those are the least sure. ", "notes": ["In HSE06 and r²SCAN the hole on Si21 in charge −1 moves the unpaired electrons among the defect's atoms, which is counted in its screening, though sudden photoemission need not do that.", "The Fermi levels given are this cell's. With the changes of HSE06's energies in a cell of twice the area, another charge is the lowest over 10% of the gap, and charge −2 is never the lowest.", "An unpaired electron splits the lines of the atoms that it lies on, and the values are of the mean.", "No value is given where the hole pulls an empty level under the filled ones, and draws electrons into it, which sudden photoemission need not do. That is so in PBEsol for Si21 in charge −1."], "conventions": "A shift is positive where the binding energy is higher, and counts from a layer's mean line in the clean stack: Ge 2p and Si 2p from that of the Si₀.₇₅Ge₀.₂₅. A mean line is that of the layer's regular inner atoms, with their mean initial state and the mean screening of up to three of them. A shift's initial-state part is that of the core's Kohn–Sham level in the ground state, and its final-state part is the rest, which comes from how the hole is screened. Each binding energy is calculated as a difference from the same line in a gas, and put on an absolute scale by the measured Si 2p at 107.3 eV in SiH₄ (as given in Ozaki, arXiv:1607.05544, 2016). A shift uses no measured value. The valence edge of Si₀.₇₅Ge₀.₂₅ is its bulk's, at the layer's middle in the clean stack, in each functional's own bands, and a crystal's includes spin–orbit coupling. Its distance from this cell's last filled level is our DFT code's, with r²SCAN's for PBEsol. A measurement from the Fermi level is higher by that level's height over the edge. An IAO charge is an atom's charge in our DFT code's intrinsic atomic orbitals, in HSE06, without the hole. Atoms keep their numbers in the clean stack. A depth counts from the plane that divides two layers, which an interface's own atoms can lie on either side of. Both interfaces are strained Si₀.₇₅Ge₀.₂₅(001) under SiO₂. Added atoms follow the last. A change is an atom's binding energy with the defect, less its own in the clean stack. Places in Å count from the defect's centre, with z across the layers. A size check is what a cell of twice the area, relaxed again, would add to a line's initial-state part, going by the potential at that atom in our DFT code's HSE06. The values don't include it.", "mean_lines_of_the_clean_stack": [{"line": "Si 2p", "layer": "Si₀.₇₅Ge₀.₂₅", "inner_atoms": 56, "of_which_a_hole_counts_in_the_mean": 1, "shift_eV": "the zero", "Si 2p binding energy from the valence edge of Si₀.₇₅Ge₀.₂₅, eV": {"HSE06": 99.41, "r²SCAN": 99.53, "PBEsol": 99.84}, "standard_deviation_of_their_initial_state_shifts_in_PBEsol_eV": 0.09, "slope_of_the_layer's_initial_state_shifts_along_z_in_PBEsol_eV_per_nm": -0.04, "part of the line that is screening by the other layers, in the continuum model, eV": 0.02}, {"line": "Ge 2p", "layer": "Si₀.₇₅Ge₀.₂₅", "inner_atoms": 16, "of_which_a_hole_counts_in_the_mean": 1, "shift_eV": "the zero", "Ge 2p binding energy from the valence edge of Si₀.₇₅Ge₀.₂₅, less that of gaseous GeH₄ from the vacuum, eV": {"HSE06": -7.94, "r²SCAN": -7.82, "PBEsol": -7.57}, "standard_deviation_of_their_initial_state_shifts_in_PBEsol_eV": 0.03, "slope_of_the_layer's_initial_state_shifts_along_z_in_PBEsol_eV_per_nm": -0.04, "part of the line that is screening by the other layers, in the continuum model, eV": 0.03}, {"line": "Si 2p", "layer": "amorphous SiO₂", "inner_atoms": 17, "of_which_a_hole_counts_in_the_mean": 3, "shift_eV": {"HSE06": 4.19, "r²SCAN": 4.3, "PBEsol": 3.9}, "Si 2p binding energy from the valence edge of Si₀.₇₅Ge₀.₂₅, eV": {"HSE06": 103.6, "r²SCAN": 103.83, "PBEsol": 103.75}, "standard_deviation_of_their_initial_state_shifts_in_PBEsol_eV": 0.22, "slope_of_the_layer's_initial_state_shifts_along_z_in_PBEsol_eV_per_nm": 0.67, "part of the line that is screening by the other layers, in the continuum model, eV": -0.24}], "the_same_atoms_in_the_clean_stack": [{"atom": "Ge37", "place": "6.2 Å into the Si₀.₇₅Ge₀.₂₅ from interface 2", "bonds_angstrom": {"Si45": 2.369, "Si30": 2.381, "Si46": 2.392, "Ge29": 2.423}, "iao_charge": -0.07, "Ge 2p shift, eV": {"HSE06": 0.01, "r²SCAN": 0.0, "PBEsol": 0.0}, "parts_of_PBEsol's_shift_eV": {"initial_state": -0.01, "final_state": 0.01}}, {"atom": "Si21", "place": "3.4 Å into the Si₀.₇₅Ge₀.₂₅ from interface 2", "bonds_angstrom": {"Si13": 2.334, "Si30": 2.358, "Ge31": 2.374, "Si16": 2.379}, "iao_charge": 0.01, "Si 2p shift, eV": {"HSE06": 0.07, "r²SCAN": 0.07, "PBEsol": 0.06}, "parts_of_PBEsol's_shift_eV": {"initial_state": 0.02, "final_state": 0.04}}, {"atom": "Ge27", "place": "4.8 Å into the Si₀.₇₅Ge₀.₂₅ from interface 2", "bonds_angstrom": {"Si24": 2.371, "Si38": 2.389, "Si17": 2.393, "Ge35": 2.418}, "iao_charge": -0.06, "Ge 2p shift, eV": {"HSE06": 0.04, "r²SCAN": 0.04, "PBEsol": 0.04}, "parts_of_PBEsol's_shift_eV": {"initial_state": 0.02, "final_state": 0.02}}], "with_the_defect": [{"charge": "0", "net_spin_moment_mu_B": 0, "Fermi levels at which our DFT code's HSE06 has it lowest of the charges that stayed at the defect, in eV over the valence edge of Si₀.₇₅Ge₀.₂₅ where that layer comes nearest, in a gap of 0.91 eV": [0.0, 0.52], "place": "4.8 Å into the Si₀.₇₅Ge₀.₂₅ from interface 2", "atoms_with_a_hole": [{"atom": "Ge37", "which": "2.0 Å from the defect's centre", "place": "5.8 Å into the Si₀.₇₅Ge₀.₂₅ from interface 2", "bonds_angstrom": {"Si46": 2.408, "Ge29": 2.437, "Si45": 2.529}, "bond_angles_degrees": [97, 99, 106], "iao_charge": -0.09, "Ge 2p shift, eV": {"HSE06": 0.02, "r²SCAN": -0.08, "PBEsol": -0.11}, "parts_of_PBEsol's_shift_eV": {"initial_state": 0.07, "final_state": -0.18}, "change_eV": {"HSE06": 0.02, "r²SCAN": -0.08, "PBEsol": -0.11}, "parts_of_PBEsol's_change_eV": {"initial_state": 0.08, "final_state": -0.19}, "size_check_eV": 0.1}, {"atom": "Si21", "which": "2.1 Å from the defect's centre", "place": "3.7 Å into the Si₀.₇₅Ge₀.₂₅ from interface 2", "bonds_angstrom": {"Ge31": 2.382, "Si16": 2.387, "Si13": 2.443}, "bond_angles_degrees": [98, 100, 110], "iao_charge": 0.02, "Si 2p shift, eV": {"HSE06": 0.21, "r²SCAN": 0.11, "PBEsol": 0.11}, "parts_of_PBEsol's_shift_eV": {"initial_state": 0.52, "final_state": -0.41}, "change_eV": {"HSE06": 0.14, "r²SCAN": 0.04, "PBEsol": 0.06}, "parts_of_PBEsol's_change_eV": {"initial_state": 0.49, "final_state": -0.43}, "size_check_eV": -0.08}, {"atom": "Ge27", "which": "3.8 Å from the defect's centre", "place": "4.7 Å into the Si₀.₇₅Ge₀.₂₅ from interface 2", "bonds_angstrom": {"Si24": 2.355, "Si38": 2.383, "Si17": 2.385, "Ge35": 2.416}, "iao_charge": -0.07, "Ge 2p shift, eV": {"HSE06": -0.12, "r²SCAN": -0.13, "PBEsol": -0.14}, "parts_of_PBEsol's_shift_eV": {"initial_state": -0.1, "final_state": -0.04}, "change_eV": {"HSE06": -0.16, "r²SCAN": -0.17, "PBEsol": -0.17}, "parts_of_PBEsol's_change_eV": {"initial_state": -0.12, "final_state": -0.05}, "size_check_eV": 0.05}], "near_atoms_angstrom": {"Si38": [1.01, 1.35, 1.02], "Si22": [0.93, -1.51, -0.9], "Ge37": [-1.03, -1.42, 1.03], "Si21": [-1.02, 1.47, -1.09], "Si9": [2.35, -0.2, -2.31], "Si13": [-2.45, 0.07, -2.49], "Si41": [2.48, 0.01, 2.53], "Si45": [-2.55, -0.05, 2.52], "Si48": [-0.04, 2.69, 2.65], "Ge27": [2.69, 2.67, -0.03], "Si14": [-0.05, -2.8, -2.6], "Ge31": [-2.75, 2.72, -0.03], "Ge25": [2.64, -2.84, 0.07], "Si46": [0.0, -2.81, 2.7], "Ge29": [-2.79, -2.76, 0.0], "Si16": [0.03, 2.81, -2.76], "Si6": [1.09, 1.02, -3.85]}, "PBEsol's initial-state changes of the near atoms' lines, with no hole, eV": {"Si38 2p": 0.41, "Si22 2p": 0.6, "Ge37 2p": 0.08, "Si21 2p": 0.49, "Si9 2p": 0.29, "Si13 2p": 0.23, "Si41 2p": 0.26, "Si45 2p": 0.29, "Si48 2p": -0.08, "Ge27 2p": -0.12, "Si14 2p": -0.04, "Ge31 2p": -0.02, "Ge25 2p": -0.01, "Si46 2p": -0.15, "Ge29 2p": -0.14, "Si16 2p": -0.08, "Si6 2p": -0.04}}, {"charge": "−1", "net_spin_moment_mu_B": 1, "hirshfeld_spins_in_dft's_HSE06": {"Si21": 0.36, "Si38": 0.1}, "Fermi levels at which our DFT code's HSE06 has it lowest of the charges that stayed at the defect, in eV over the valence edge of Si₀.₇₅Ge₀.₂₅ where that layer comes nearest, in a gap of 0.91 eV": [0.52, 0.9], "place": "4.8 Å into the Si₀.₇₅Ge₀.₂₅ from interface 2", "new_bonds_angstrom": {"Si22–Ge37": 2.65}, "atoms_with_a_hole": [{"atom": "Ge37", "which": "2.0 Å from the defect's centre", "place": "5.8 Å into the Si₀.₇₅Ge₀.₂₅ from interface 2", "bonds_angstrom": {"Si46": 2.426, "Ge29": 2.456, "Si45": 2.513, "Si22": 2.647}, "iao_charge": -0.06, "Ge 2p shift, eV": {"HSE06": -0.32, "r²SCAN": -0.4, "PBEsol": -0.39}, "parts_of_PBEsol's_shift_eV": {"initial_state": -0.22, "final_state": -0.17}, "change_eV": {"HSE06": -0.33, "r²SCAN": -0.4, "PBEsol": -0.39}, "parts_of_PBEsol's_change_eV": {"initial_state": -0.22, "final_state": -0.17}, "size_check_eV": 0.13}, {"atom": "Si21", "which": "2.3 Å from the defect's centre", "place": "3.4 Å into the Si₀.₇₅Ge₀.₂₅ from interface 2", "bonds_angstrom": {"Si13": 2.351, "Si16": 2.356, "Ge31": 2.37}, "bond_angles_degrees": [104, 108, 110], "iao_charge": -0.07, "Si 2p shift, eV": {"HSE06": -0.95, "r²SCAN": -0.94}, "change_eV": {"HSE06": -1.02, "r²SCAN": -1.0}, "size_check_eV": -0.25}, {"atom": "Ge27", "which": "3.7 Å from the defect's centre", "place": "4.8 Å into the Si₀.₇₅Ge₀.₂₅ from interface 2", "bonds_angstrom": {"Si24": 2.381, "Si17": 2.385, "Si38": 2.387, "Ge35": 2.42}, "iao_charge": -0.06, "Ge 2p shift, eV": {"HSE06": -0.5, "r²SCAN": -0.49, "PBEsol": -0.42}, "parts_of_PBEsol's_shift_eV": {"initial_state": -0.41, "final_state": -0.01}, "change_eV": {"HSE06": -0.55, "r²SCAN": -0.53, "PBEsol": -0.46}, "parts_of_PBEsol's_change_eV": {"initial_state": -0.43, "final_state": -0.03}, "size_check_eV": 0.08}], "near_atoms_angstrom": {"Si22": [0.87, -1.39, -0.83], "Ge37": [-1.01, -1.37, 1.03], "Si38": [1.17, 1.15, 1.19], "Si21": [-1.25, 1.43, -1.36], "Si9": [2.3, -0.16, -2.29], "Si45": [-2.52, -0.03, 2.53], "Ge27": [2.65, 2.62, 0.04], "Si13": [-2.63, 0.04, -2.65], "Si48": [0.07, 2.63, 2.66], "Si14": [-0.07, -2.75, -2.56], "Si41": [2.65, 0.03, 2.69], "Ge25": [2.6, -2.78, 0.1], "Ge31": [-2.76, 2.71, -0.06], "Si46": [0.03, -2.78, 2.71], "Ge29": [-2.78, -2.74, 0.03], "Si16": [-0.05, 2.83, -2.82], "Si6": [1.04, 1.03, -3.86]}, "PBEsol's initial-state changes of the near atoms' lines, with no hole, eV": {"Si22 2p": 0.41, "Ge37 2p": -0.22, "Si38 2p": -0.59, "Si21 2p": -0.33, "Si9 2p": 0.0, "Si45 2p": 0.07, "Ge27 2p": -0.43, "Si13 2p": -0.28, "Si48 2p": -0.38, "Si14 2p": -0.31, "Si41 2p": -0.36, "Ge25 2p": -0.23, "Ge31 2p": -0.27, "Si46 2p": -0.36, "Ge29 2p": -0.42, "Si16 2p": -0.4, "Si6 2p": -0.3}}, {"charge": "−2", "net_spin_moment_mu_B": 0, "Fermi levels at which our DFT code's HSE06 has it lowest of the charges that stayed at the defect, in eV over the valence edge of Si₀.₇₅Ge₀.₂₅ where that layer comes nearest, in a gap of 0.91 eV": [0.9, 0.91], "place": "4.8 Å into the Si₀.₇₅Ge₀.₂₅ from interface 2", "new_bonds_angstrom": {"Si1–Si22": 2.4, "Si9–Si21": 2.62, "Si9–Si38": 2.63}, "broken_bonds_angstrom": {"Si1–Si9": 3.67}, "atoms_with_a_hole": [{"atom": "Ge37", "which": "1.8 Å from the defect's centre", "place": "5.9 Å into the Si₀.₇₅Ge₀.₂₅ from interface 2", "bonds_angstrom": {"Si45": 2.429, "Si46": 2.449, "Ge29": 2.505}, "bond_angles_degrees": [93, 96, 98], "iao_charge": -0.23, "Ge 2p shift, eV": {"HSE06": -1.2, "r²SCAN": -1.2, "PBEsol": -1.04}, "parts_of_PBEsol's_shift_eV": {"initial_state": -1.0, "final_state": -0.04}, "change_eV": {"HSE06": -1.21, "r²SCAN": -1.2, "PBEsol": -1.03}, "parts_of_PBEsol's_change_eV": {"initial_state": -0.99, "final_state": -0.04}, "size_check_eV": -0.03}, {"atom": "Si21", "which": "2.2 Å from the defect's centre", "place": "3.3 Å into the Si₀.₇₅Ge₀.₂₅ from interface 2", "bonds_angstrom": {"Si13": 2.362, "Si16": 2.378, "Ge31": 2.407, "Si9": 2.625}, "iao_charge": -0.1, "Si 2p shift, eV": {"HSE06": -0.99, "r²SCAN": -0.97, "PBEsol": -0.82}, "parts_of_PBEsol's_shift_eV": {"initial_state": -0.67, "final_state": -0.15}, "change_eV": {"HSE06": -1.06, "r²SCAN": -1.04, "PBEsol": -0.88}, "parts_of_PBEsol's_change_eV": {"initial_state": -0.69, "final_state": -0.19}, "size_check_eV": -0.01}, {"atom": "Ge27", "which": "3.9 Å from the defect's centre", "place": "4.9 Å into the Si₀.₇₅Ge₀.₂₅ from interface 2", "bonds_angstrom": {"Si17": 2.372, "Ge35": 2.383, "Si38": 2.41, "Si24": 2.419}, "iao_charge": -0.09, "Ge 2p shift, eV": {"HSE06": -0.95, "r²SCAN": -0.91, "PBEsol": -0.79}, "parts_of_PBEsol's_shift_eV": {"initial_state": -0.76, "final_state": -0.03}, "change_eV": {"HSE06": -1.0, "r²SCAN": -0.95, "PBEsol": -0.83}, "parts_of_PBEsol's_change_eV": {"initial_state": -0.78, "final_state": -0.05}, "size_check_eV": 0.0}], "near_atoms_angstrom": {"Ge37": [-0.98, -1.0, 1.13], "Si9": [1.4, 0.52, -1.44], "Si38": [1.33, 1.14, 1.11], "Si21": [-1.11, 1.28, -1.45], "Si22": [1.83, -1.7, -1.85], "Si48": [0.07, 2.57, 2.58], "Ge31": [-2.62, 2.57, -0.1], "Ge29": [-2.64, -2.56, 0.08], "Si45": [-2.63, -0.05, 2.64], "Si46": [-0.02, -2.66, 2.65], "Si41": [2.71, -0.01, 2.66], "Si13": [-2.66, 0.03, -2.73], "Si14": [-0.02, -2.8, -2.71], "Ge27": [2.77, 2.8, 0.12], "Ge25": [2.78, -2.86, -0.01], "Si6": [1.0, 1.12, -3.73], "Si16": [-0.15, 2.93, -2.87]}, "PBEsol's initial-state changes of the near atoms' lines, with no hole, eV": {"Ge37 2p": -0.99, "Si9 2p": 0.14, "Si38 2p": -0.5, "Si21 2p": -0.69, "Si22 2p": -0.64, "Si48 2p": -0.41, "Ge31 2p": -0.52, "Ge29 2p": -0.68, "Si45 2p": -0.62, "Si46 2p": -0.66, "Si41 2p": -0.53, "Si13 2p": -0.62, "Si14 2p": -0.66, "Ge27 2p": -0.78, "Ge25 2p": -0.47, "Si6 2p": -0.6, "Si16 2p": -0.79}}], "agreement_of_the_functionals_on_the_changes": {"margin": 0.1, "all methods": {"on_each_atom's_sign": {"agree": 7, "disagree": 0, "too_close_to_tell": 2}, "on_each_pair's_order": {"agree": 31, "disagree": 0, "too_close_to_tell": 5}}, "r²SCAN against HSE06": {"on_each_atom's_sign": {"agree": 7, "disagree": 0, "too_close_to_tell": 2}, "on_each_pair's_order": {"agree": 32, "disagree": 0, "too_close_to_tell": 4}, "mean_difference": -0.0178, "mean_absolute_difference_as_percent_of_the_mean_size": 7.3, "mean_absolute_difference_in_changes_between_atoms_as_percent_of_their_mean_size": 10.6}, "PBEsol against HSE06": {"on_each_atom's_sign": {"agree": 6, "disagree": 0, "too_close_to_tell": 2}, "on_each_pair's_order": {"agree": 25, "disagree": 0, "too_close_to_tell": 3}, "mean_difference": 0.0425, "mean_absolute_difference_as_percent_of_the_mean_size": 20.1, "mean_absolute_difference_in_changes_between_atoms_as_percent_of_their_mean_size": 24.2}}, "median minutes for one hole on 32 CPUs, with each functional starting from the last one's orbitals": {"PBEsol": 3.9, "r²SCAN": 5.2, "HSE06": 23.2}, "run_times": ["single points of the ground state in VASP, in PBEsol, then r²SCAN, then HSE06, 4 runs (207 to 208 atoms): 2,035 to 3,064 s each on 32 vCPUs (AMD EPYC).", "single points with a core hole in VASP, in PBEsol, then r²SCAN, then HSE06, 17 runs (207 to 208 atoms): 1,047 to 3,070 s each on 32 vCPUs (AMD EPYC, Intel Xeon).", "single points with a core hole in VASP, in PBEsol, then r²SCAN, 2 runs (207 atoms): 498 to 856 s each on 32 vCPUs (AMD EPYC)."]}